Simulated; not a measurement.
{"property": "XPS core-level shifts at a defect", "host": "zircon, ZrSiO₄", "formula": "ZrSiO4", "space_group": "I4_1/amd", "defect": "a vacancy of O next to a vacancy of O", "symbol": "v_O–v_O(-2)", "charge": -2, "series": ["Core-level shifts of the host's atoms around native defects in zircon, ZrSiO₄"], "method": "Every value is calculated by DFT, and not measured, in the plane-wave PAW program VASP 6.6.1. The cell has 180 sites, on a lattice from r²SCAN in our DFT code, with one mean-value k-point, a cutoff of 410 eV and the PAW files O, Si_GW and Zr_sv. The start is the lowest state of this charge in an earlier search of many sites, shapes and spins, in r²SCAN and HSE06. Its relaxation is in the meta-GGA r²SCAN, as a closed shell. That state's bonds, charges and core levels are used to choose at most three atoms, within 5.5 Å of the defect. On that structure, r²SCAN, the screened hybrid HSE06 and the GGA PBEsol give each one's binding energy as the difference of two total energies (ΔSCF), without and with a whole core hole. Its electron leaves the cell, the valence electrons relax, and the atoms and the other core electrons are held. The hole has no spin, and there is no spin–orbit coupling. Such an energy holds a constant of the PAW file, so only its shift is given, from a reference in the same supercell. Our own code aligns each cell with the perfect one by its far atoms' core levels, and takes out the potential of a charged defect's images, as Kumagai and Oba's point charges (Phys. Rev. B 89, 195205) in the crystal's calculated static permittivity. Bader charges are from critic2, with the smooth valence density summed in the whole density's basins, so they can differ from all-electron ones. The warm-ups start from neutral atoms' density, which in a charged cell draws a harmless warning from VASP's mixer (BRMIX).", "definitions": "A positive shift is to a higher binding energy. It's that between two peaks of one sample, with one Fermi level, in the limit of few defects. A defect that moves the Fermi level also moves all the peaks together, which isn't counted. A charged defect's own potential is counted, with no screening by free carriers or by a nearby defect of the other sign. The initial-state part is from the Kohn–Sham core level in the ground state, and the screening part is the rest, which is negative where the electrons screen the hole better than at the reference. The final state is the one that an SCF with a closed shell reached, and there are no satellites, widths or intensities. Few atoms lie beside a dilute defect, so a shift doesn't show that its peak could be seen. A small v is a vacancy.", "lab_check": "This method missed its lab check, whose mark was a mean miss of 25%. On 36 shifts of a host's atom with one or two known bonds changed, r²SCAN's mean miss was 0.63 eV, or 56% of the measured shifts' mean size (59% in HSE06 and 52% in PBEsol). Of the 34 that were measured at 0.3 eV or more, it gave 33 the right sign and 1 almost no shift, but it gave the smaller shift of Si–H in silicon the wrong sign. All are lines of O, C, Si, Ge or As, so no metal's line was checked, and none was measured at a lone defect in a bulk crystal. They are of the same bond at a surface, at an interface or in a film, where its strain, screening and charge differ. Our shift was too large in 13 of the 14 where our defect was charged (mostly O–H), and too small in 15 of the 22 where it was neutral. On 6 shifts between two forms of a guest, mostly in heavily doped or implanted samples, r²SCAN's mean miss was 2.55 eV (89%), with every sign right. Most of that miss is from two shifts in SiO₂ between forms of opposite charge, which it made about 2.5 times too large.", "known_error": "In our tests in r²SCAN, a cell about twice as large moved 35 shifts at 16 charged defects by a mean 0.02 eV (1.5% of their mean size) and at most 0.08, and 12 shifts at 6 neutral ones by a mean 0.04 eV (6%) and at most 0.15, at a deep defect in silicon. A cutoff of 600 eV with harder PAW files for the light elements moved 20 shifts by a mean 0.01 eV (0.7%). Like atoms' core levels in the perfect cells differ by up to 0.04 eV, and mostly by under 0.01, so a shift of under 0.1 eV means little. Searching 61 defects again, with three times the random moves, found a lower state at 7 of their 183 stable charges (4%).", "notes": ["Any electrons in the empty site are counted in its neighbours' Bader charges, and can be shared out unevenly among like atoms, so only their sum is reliable.", "In our tests on a few gas molecules, the frozen core of this PAW file for Si made Si 2p shifts about 10% larger than all-electron ΔSCF's in PySCF with bonds to F or Cl, and about 20% with bonds to O."], "lines": [{"line": "Zr 3d", "atom": "Zr3", "which": "the Zr whose bonds the defect changes most, or one of several such, which is on or near a site of its own, 1.7 Å from the nearest part of the defect", "neighbours_in_r²SCAN": "5 O at 2.14 to 2.52 Å and 1 Si at 2.69 Å", "Bader_charge_in_r²SCAN_e": 2.03, "against": "the line of Zr in the perfect crystal", "note": "With the hole the lowest empty level lies only 0.15 eV in PBEsol above the highest filled one, at this k-point, and the far atoms feel only part of the charge that they do of a hole in the perfect crystal (68% in r²SCAN and 69% in PBEsol). So some charge may have fallen towards that hole, or another final state may lie close by, and this shift is less sure.", "shift_eV": {"r²SCAN": -3.33, "HSE06": -3.73, "PBEsol": -2.95}, "agreement_between_methods": "The three methods agree on the sign. They span 0.78 eV, or 23% of their mean size.", "parts_in_r²SCAN_eV": {"initial_state": -2.21, "screening": -1.12}, "alignment_and_images_included_in_r²SCAN_eV": -0.54, "reference_sites_in_r²SCAN": [{"neighbours": "8 O at 2.13 to 2.28 Å", "Bader_charge_e": 2.75}]}, {"line": "O 1s", "atom": "O18", "which": "the O whose bonds the defect changes most, or one of several such, which is on or near a site of its own, 4.3 Å from the nearest part of the defect", "neighbours_in_r²SCAN": "1 Si at 1.59 Å and 1 Zr at 2.02 Å", "Bader_charge_in_r²SCAN_e": -1.49, "against": "the line of O in the perfect crystal", "shift_eV": {"r²SCAN": -1.23, "HSE06": -1.31, "PBEsol": -1.2}, "agreement_between_methods": "The three methods agree on the sign. They span 0.11 eV, or 9% of their mean size.", "parts_in_r²SCAN_eV": {"initial_state": -1.23, "screening": 0.0}, "alignment_and_images_included_in_r²SCAN_eV": -0.5, "reference_sites_in_r²SCAN": [{"neighbours": "1 Si at 1.62 Å and 2 Zr at 2.13 to 2.28 Å", "Bader_charge_e": -1.48}]}, {"line": "Si 2p", "atom": "Si1", "which": "the Si whose bonds the defect changes most, or one of several such, which is on or near a site of its own, 1.3 Å from the nearest part of the defect", "neighbours_in_r²SCAN": "3 O at 1.70 to 1.71 Å", "Bader_charge_in_r²SCAN_e": 1.73, "against": "the line of Si in the perfect crystal", "shift_eV": {"r²SCAN": -2.02, "HSE06": -2.02, "PBEsol": -1.82}, "agreement_between_methods": "The three methods agree on the sign. They span 0.20 eV, or 10% of their mean size.", "parts_in_r²SCAN_eV": {"initial_state": -1.22, "screening": -0.8}, "alignment_and_images_included_in_r²SCAN_eV": -0.54, "reference_sites_in_r²SCAN": [{"neighbours": "4 O at 1.62 Å", "Bader_charge_e": 3.19}]}], "structure_in_r²SCAN": {"shape": "A 3-fold site of O is empty. A 3-fold site of O is empty. The two empty sites are 2.85 Å apart. Of the host's other atoms, these have drawn together: Zr–Si from 3.63 to 2.81 Å.", "largest_force_eV_per_Å": 0.02, "triplet_above_the_closed_shell_at_this_structure_and_k_point_eV": 0.33, "nearest_and_most_shifted_atoms": {"columns": "atom, x, y and z (Å from the defect's middle), Bader charge (e), and initial-state shift (eV; O 1s, Si 2p and Zr 3d) from its own site in the perfect crystal, or for one of the defect's own atoms from its reference", "rows": ["Si1 -1.936 -0.563 -0.239 +1.73 -1.22", "Si2 0.976 -0.382 -1.681 +1.76 -1.10", "Zr3 0.606 -0.599 0.969 +2.03 -2.21", "Zr4 1.035 2.637 -0.359 +2.57 -0.56", "Zr5 -2.244 -0.628 2.673 +2.45 -1.41", "O6 -3.349 -0.587 0.726 -1.48 -0.84", "O7 0.943 1.448 1.499 -1.50 -0.19", "O8 1.046 -1.836 -0.824 -1.48 -0.75", "O9 -0.170 -0.580 3.100 -1.52 -0.58", "O10 2.225 -0.540 -2.857 -1.45 -0.77", "O11 -2.184 -1.813 -1.374 -1.46 -0.77", "O12 -0.169 -0.534 -2.907 -1.46 -0.74", "O13 -2.297 0.625 -1.407 -1.46 -0.82", "O14 -0.167 2.666 -2.248 -1.49 -0.29", "O15 -2.246 1.488 2.248 -1.50 -0.46", "O16 2.271 2.693 -2.258 -1.49 -0.31", "O17 3.121 -0.615 0.805 -1.50 -1.18", "O18 2.373 -0.597 3.273 -1.49 -1.23"]}, "primitive_cell_Å": ["3.3114 3.3114 2.9940", "-3.3114 -3.3114 2.9940", "3.3114 -3.3114 -2.9940"], "supercell_matrix": [[-3, -2, -2], [2, 0, -1], [0, -1, 2]], "nearest_image_Å": 13.8}, "run_times": ["r²SCAN relaxation in VASP, with core levels and a triplet's single point (178 atoms): 2,239 s on 16 vCPUs (Intel Xeon).", "r²SCAN relaxation of the perfect cell in VASP, with core levels (180 atoms): 726 s on 16 vCPUs (AMD EPYC).", "r²SCAN single point in VASP, and its Bader charges in critic2, 2 runs (178 to 180 atoms): 317 to 654 s each on 16 vCPUs (AMD EPYC, Intel Xeon).", "r²SCAN single points without a core hole and with each, in VASP, from a semilocal warm-up, 4 runs (178 to 180 atoms): 454 to 2,023 s each on 16 vCPUs (AMD EPYC, Intel Xeon).", "HSE06 single point without a core hole, in VASP, from a semilocal warm-up, 2 runs (178 to 180 atoms): 1,119 to 1,585 s each on 16 vCPUs (AMD EPYC).", "HSE06 single point with a core hole, in VASP, from a semilocal warm-up, 6 runs (178 to 180 atoms): 1,323 to 1,931 s each on 16 vCPUs (AMD EPYC).", "PBEsol single points without a core hole and with each, in VASP, from a semilocal warm-up, 4 runs (178 to 180 atoms): 409 to 659 s each on 16 vCPUs (AMD EPYC).", "PBEsol single point without a core hole, in VASP, from a semilocal warm-up (180 atoms): 254 s on 16 vCPUs (AMD EPYC)."]}